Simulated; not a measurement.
{"formula": "Ca2PtSb2", "space_group": "C2/m", "property": "electric field gradients and quadrupole couplings", "method": {"name": "r²SCAN+rVV10", "program": "our DFT code", "known_error": "In our tests on 74 crystals, none a known magnet or with a U, 83 quadrupole couplings lay typically 10% from the measured ones, but small ones can be far off, and in four salts with nearly degenerate d orbitals Fe's Mössbauer splittings were mostly 1.6 to 3 times too large."}, "notes": ["The gradients are for atoms at rest. Vzz is the tensor's principal value of largest size. A coupling is the size of eQVzz/h, for the isotope's tabulated quadrupole moment Q (Stone, IAEA, INDC(NDS)-0833, 2021). A site's number counts its element's sites in the structure's order. The gradients are calculated with harder PAW data than usual, which can change the gradients at elements other than Pt by about a tenth.", "Spin–orbit coupling is left out, which can move the gradients at and beside Pt and Sb. In our tests it moved some heavy elements' by next to nothing, and Bi's in Bi₂Se₃ by over half.", "The gradient at Pt is what is left of large parts that cancel. In our repeats of gradients over 0.3 × 10²¹ V/m² that passed our other checks, our DFT code's and VASP's sizes differed by over a quarter at 3 of 36 sites of Pd and 12 of 55 of Pt.", "The gradients are those of the magnetic state, whose order, uneven filling of the orbitals or slight distortion can give a site a gradient or an asymmetry that the structure's symmetry forbids. Where it makes a site's atoms differ, the largest is given. An NQR line leaves out the hyperfine field of that order, which would split it."], "caution": "Some of these results are doubtful; see the notes after them.", "structure": {"cell": {"a": 11.017, "b": 4.574, "c": 11.401, "beta": 118.4}, "sites": [["Ca", "4i", -0.0025, 0, 0.1677], ["Ca", "4i", 0.1807, 0, 0.6211], ["Pt", "4i", 0.2778, 0, 0.1595], ["Sb", "4i", 0.3462, 0, 0.9486], ["Sb", "4i", 0.4711, 0, 0.6238]], "relaxed_in": "r²SCAN+rVV10", "starting_structure": "a calculated one from the Alexandria database"}, "values": {"sites": {"Ca1": {"Vzz_1e21_V_per_m2": 1.35, "asymmetry": 0.88, "isotope": "43Ca", "quadrupole_coupling_size_MHz": 1.33, "highest_NQR_line_MHz": 0.261}, "Ca2": {"Vzz_1e21_V_per_m2": 0.4, "asymmetry": 0.86, "isotope": "43Ca", "quadrupole_coupling_size_MHz": 0.393, "highest_NQR_line_MHz": 0.078}, "Sb1": {"Vzz_1e21_V_per_m2": 25.8, "asymmetry": 0.19, "isotope": "121Sb", "quadrupole_coupling_size_MHz": 338, "highest_NQR_line_MHz": 101}, "Sb2": {"Vzz_1e21_V_per_m2": 21.9, "asymmetry": 0.74, "isotope": "121Sb", "quadrupole_coupling_size_MHz": 288, "highest_NQR_line_MHz": 79.4}}}, "ground_state": {"method": "r²SCAN+rVV10", "program": "our DFT code", "energy_above_hull_meV_per_atom": 70, "magnetic_order": "ferromagnetic", "kind_of_order_is_decided_in_this_method": false}, "notes_on_the_results": {"notes": ["By Löwdin's projections, Pt's d orbitals hold 9.14 electrons, and dxy + dx²−y² − (dxz + dyz)/2 − dz² is −0.02, with z along the axis of Vzz. These counts move charge from anions to cations, so they compare only between sites with like neighbours, and to about 0.03 electron. A positive imbalance makes Vzz more positive, but uneven p orbitals, which aren't counted, often outweigh it.", "At Ca1, Ca2, Sb1 and Sb2, a coarser mesh of k-points may change the gradient by up to a quarter, or by 0.04 × 10²¹ V/m² where it is small.", "Where the asymmetry is near 1, Vzz's sign and axis say little.", "The remaining notes are on the crystal's structure and ground state.", "The magnetic order is undecided, since a rougher run with opposed spins, which are slight within the atomic spheres, ended near or below parallel spins and wasn't followed up. DFT often gives a metal weak moments that the real one lacks, so this one's may not be real."]}, "run_times": {"this_property": ["Our DFT code, r²SCAN+rVV10 single point with electric field gradients, 2 runs (10 atoms, spin-polarised, 800 eV cutoff): 5.5 min (960 k-points) and 15 min (1,620 k-points) on 16 vCPUs (AMD EPYC).", "Our DFT code, r²SCAN+rVV10 single point (10 atoms, 450 k-points, spin-polarised): 87 s on 16 vCPUs (AMD EPYC).", "Together these used 6.0 vCPU-hours."]}}